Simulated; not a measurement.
{"formula": "Lu", "space_group": "P6_3/mmc", "property": "relaxed structure and ground state", "method": {"name": "revPBE", "program": "dft", "in_general": "The crystal is relaxed with density functional theory in a plane-wave PAW code, using revPBE, a GGA functional, with spin. DFT starts from a learned potential's guess (PET-MAD or PET-OMat) where that lies near the starting structure, and from the starting structure too where the guess goes far. A few collinear magnetic orders are tried wherever a moment survives, and the relaxation keeps the starting symmetry unless such an order lowers it. All this is at 0 K, for perfectly ordered crystals, without zero-point energy, spin–orbit coupling, a Hubbard U or long-range dispersion forces."}, "values": {"volume_Å3_per_atom": 30.07, "density_g_per_cm3": 9.66, "formation_energy_eV_per_atom": 0.0, "band_gap_eV": 0.0, "magnetic_order": "none"}, "structure": {"cell": {"a": 3.543, "c": 5.531}, "sites": [["Lu", "2c", "1/3", "2/3", 0.25]], "relaxed_in": "revPBE", "starting_structure": "a measured one from the Crystallography Open Database", "before_relaxation": {"space_group": "P6_3/mmc", "cell": {"a": 3.51, "c": 5.567}, "sites": [["Lu", "2c", "1/3", "2/3", 0.25]]}}, "measured": ["Measured at an unlisted temperature: a = 3.510 Å and c = 5.567 Å (Harris and Raynor, Journal of the Less-Common Metals 17, 336, 1969; COD 1538083). The relaxed volume is 1.2% larger."], "notes_on_the_results": {"notes": ["Relaxed Lu: space group P6_3/mmc, 2 atoms in the primitive cell, 30.07 Å³ per atom, 9.66 g/cm³", "Neighbours: Lu has 12 Lu (6 at 3.44 and 6 at 3.54 Å) [anticuboctahedron].", "Formation energy: 0.000 eV per atom, from hcp Lu (space group P6_3/mmc).", "Magnetism: no moments. No lower state came from starting with parallel or opposed spins.", "Band gap (revPBE): none, so it is a metal. The density of states at the Fermi level, averaged over about 0.1 eV, is 1.83 per eV per atom."]}, "run_times": {"this_calculation": ["revPBE single point, 6 runs: from 2 s (2 atoms, 1,152 k-points, light settings) to 76 s (4 atoms, 576 k-points, spin-polarised, light settings) on 4 vCPUs, summing to 2.2 min.", "revPBE relaxation, 2 runs (2 atoms): 11 s (2,025 k-points, 5 steps) and 13 s (4,332 k-points, 3 steps) on 4 vCPUs (AMD EPYC).", "revPBE single point with band energies (2 atoms, 847 k-points, bands at 300 k-points): 5 s on 4 vCPUs (AMD EPYC).", "Together these used 11 vCPU-minutes."]}}